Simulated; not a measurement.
{"formula": "Ba3Ga2O6", "space_group": "I4/mmm", "property": "relaxed structure and formation energy", "method": {"name": "r²SCAN", "program": "dft", "known_error": "On oxides and halides in our tests, it missed measured formation enthalpies by 0.07 eV per atom and volumes by 1% on average. Its competing phases and elements may have used any of our builds. Put on one zero, their energies agreed within 0.13 meV per atom in nine of ten, but about one magnetic run in fifty ended in another state."}, "notes": ["A learned potential took the relaxation's first steps, and DFT finished it. No distortion of lower symmetry was looked for, except any that an order of spins or orbitals brings, so the crystal may be unstable against one.", "The hull is built from a list of measured and predicted phases of these elements, in the same method. Most of those were relaxed by a learned potential and then loosely by DFT, which in a few left the potential's cell as it was.", "A label such as Ba1 counts that element's sites, in the structure's order.", "The formation energy is relative to bcc Ba, α-Ga and O₂ molecules.", "Our list of phases has no other structure of this formula, so none was compared.", "The gap in r²SCAN is typically 20 to 30% too narrow, by our tests."], "structure": {"cell": {"a": 3.962, "c": 21.65}, "sites": [["Ba", "2a", 0, 0, 0], ["Ba", "4e", 0, 0, 0.182], ["Ga", "4e", 0, 0, 0.3947], ["O", "4e", 0, 0, 0.3084], ["O", "8g", 0, 0.5, 0.0873]], "relaxed_in": "r²SCAN", "before_relaxation": {"source": "a calculated one from the Open Quantum Materials Database", "space_group": "I4/mmm", "cell": {"a": 3.986, "c": 21.598}, "sites": [["Ba", "2a", 0, 0, 0], ["Ba", "4e", 0, 0, 0.1819], ["Ga", "4e", 0, 0, 0.3948], ["O", "4e", 0, 0, 0.3075], ["O", "8g", 0, 0.5, 0.087]]}}, "values": {"formation_energy_eV_per_atom": -2.54, "energy_above_hull_meV_per_atom": 80, "cohesive_energy_eV_per_atom": 5.16, "band_gap_eV": 1.38, "gap_is_direct": false, "least_direct_gap_eV": 1.96, "density_g_per_cm3": 6.33, "volume_Å3_per_atom": 15.44, "magnetic_order": "none", "dimensions_of_bonding": 3, "is_polar": false, "nearest_neighbours_Å": {"Ga–O": 1.87, "Ba–O": 2.74}, "neighbours": {"Ba1": "8 O at 2.74 Å [distorted BaO₈ cube]", "Ba2": "9 O (1 at 2.74, 4 at 2.81 and 4 at 2.85 Å)", "Ga": "5 O (1 at 1.87 and 4 at 2.02 Å) [GaO₅ square pyramid]", "O1": "1 Ga at 1.87 Å and 5 Ba (1 at 2.74 and 4 at 2.81 Å)", "O2": "2 Ga at 2.02 Å (158° apart) and 4 Ba (2 at 2.74 and 2 at 2.85 Å)"}, "shortest_distances_of_other_pairs_Å": {"Ba–Ga": 3.26, "Ba–Ba": 3.94, "Ga–Ga": 3.96}, "lowest_mixture_of_other_formulas": [{"formula": "Ba4Ga2O7", "space_group": "P2_1/c", "share_of_atoms": 0.709, "formation_energy_eV_per_atom": -2.658, "structure_is_from": "the Materials Project"}, {"formula": "Ba3Ga4O9", "space_group": "P-1", "share_of_atoms": 0.291, "formation_energy_eV_per_atom": -2.528, "structure_is_from": "the Materials Project"}], "energy_above_that_mixture_meV_per_atom": 80}, "notes_on_the_results": {"notes": ["Through its 8 O, Ba1 shares faces with 2 Ba, edges with 4 Ba and 8 Ga, and corners with 8 Ba. Through its 9 O, Ba2 shares faces with 5 Ba and 4 Ga, edges with 4 Ba, and corners with 8 Ba and 1 Ga. Through its 5 O, Ga shares faces with 4 Ba, edges with 4 Ba, and corners with 1 Ba and 4 Ga (Ga–O–Ga 158°).", "The relaxed crystal is itself among the listed phases, one built by analogy with a form of Ba₃In₂O₆.", "No moments survive from a start with parallel spins.", "The band gap is indirect, from the zone-boundary point k = (0.5, 0.5, 0.5) to Γ. The least direct gap lies at Γ. Here k is in the reciprocal axes of the conventional cell."]}, "run_times": {"relaxation_and_ground_state": ["The learned potential PET-MAD, first guess at the structure, which DFT may not use (11 atoms): 12 s on 4 vCPUs (Intel Xeon).", "r²SCAN single point, 2 runs (11 atoms): 5 s (64 k-points, spin-polarised) and 12 s (256 k-points) on 4 vCPUs (Intel Xeon 6975P-C).", "r²SCAN relaxation (11 atoms, 64 k-points, 4 steps): 5 s on 4 vCPUs (AMD EPYC 9R45).", "r²SCAN single point with band energies, 2 runs (11 atoms, 64 k-points): 12 s (bands at 16 k-points) and 16 s (bands at 56 k-points) on 4 vCPUs.", "Together these used 4.1 vCPU-minutes."]}}